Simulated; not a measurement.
{"subject": "Diffusion of one Mo adatom at a close-packed step of Fe(110)", "series": ["Adatoms at a close-packed step of Fe(110), in which the adatom changes", "Mo adatoms at a close-packed step of metals' bcc (110) faces, in which the substrate's metal changes"], "substrate": "The cell has Fe₈₀ and one adatom, in 9.91 × 10.70 Å at 90°, and is 24.0 Å high. It was cut from the bcc crystal (a = 2.861 Å in RPBE), with close-packed rows along x, and its lowest 40 atoms are held. The slab is the vicinal (5 4 1) face, whose straight steps have no kinks and lie only four or five rows apart. In RPBE the slab's moments of over 0.3 μB are all parallel. The clean slab was relaxed in each semilocal method, also from one random shake, which found nothing lower by over 0.02 eV. No other reconstruction was tried, whatever the real face does.", "method": {"RPBE": "Plane-wave PAW in the DFT code, with a cutoff of 420 eV (the middle of a smooth one), 3 × 3 k-points centred on Γ, Gaussian smearing of 0.15 eV extrapolated to zero, and a dipole correction. Spin is collinear, with a free moment. Each site and saddle is converged to 0.03 eV/Å on DFT's own forces, and each saddle's DFT curvature along its path is negative or nearly zero, unless a doubt says otherwise. Forces had an SCF tolerance of 1e-6 eV an atom, which is looser than the default. Each energy had the default, and the program's search for lower electronic states. In a magnetic slab that search keeps the order of the slab's moments.", "r²SCAN+rVV10": "Converged in the same way at its own lattice constant (-0.2%), with a cutoff of 510 eV. Its points began at RPBE's, and it had no search of its own for other sites or paths.", "search": "The learned potential PET-OMat-S v1.0.0, corrected to this case's 195 RPBE points, proposed the structures. From 20 unlike places it found 6 sites and traced 8 paths between sites, and 2 exchanges with one surface atom, of which DFT followed the lowest if it came within about 0.6 eV of the hops. Every energy here is DFT's, but which sites a saddle joins, and the stability of each point in other directions, rest on that corrected potential.", "left_out": "The energies have no zero-point or thermal part, and no spin–orbit coupling. The cell is neutral, and the surface has no defects but those named."}, "known_errors": ["Against 5 measured barriers along steps, r²SCAN+rVV10's median error is 35% (0.27 eV), and against 10 measured Ehrlich–Schwoebel barriers it is 0.15 eV (120% of their mean size), with 0.68 eV the worst. PBEsol's are 39% and 136%, and RPBE's 30% and 98%. Always guessing the median measured value would err by 18% and 0.05 eV (44%), so both miss our marks. It was noticed afterwards that one measured descent probably counts from a trap at the step's brink. Counted so, r²SCAN+rVV10's median error falls to 0.10 eV (85%), which still misses. Real steps have kinks, at which descent can be easier. On flat faces, mostly of metals, r²SCAN+rVV10's barriers have a median error of 26% against 87 measurements, which misses our mark of 20%.", "Against 26 measured adsorption energies of metal atoms, nearly all on metals, r²SCAN+rVV10's median error is 26% (0.53 eV; always guessing the measured median gives 15%), and it binds too strongly in 21. That misses our mark of 10%.", "A harder search from other starts, begun on another potential, was made for 7 random cases of this sort (1 slower one had not ended, and may do worse). It changed none of 27 barriers by over 0.03 eV, and 1 more had a value in only one of the searches. Rearranged structures are only met by chance, and it met one over 0.1 eV below the usual search's lowest in none of those cases.", "In 4 random cases at steps, one more layer with a finer k-mesh and more vacuum changed barriers by a mean of 0.02 eV (4% of their mean size) and at most 0.05 eV, and adsorption energies by a mean of 0.01 eV (1% or less of their mean size) and at most 0.01 eV. It changed one case's Ehrlich–Schwoebel barriers by more, from +0.09 to -0.06 eV by a hop, and from -0.07 to -0.16 by exchange. Wider terraces weren't tried. "], "meanings": "An adsorption energy is from the clean slab and the free atom, and is negative where the atom binds. The terrace's hop runs along the step, between the first and second rows behind the edge's own. A barrier for descending counts from the lowest site at the brink, or from the terrace's if the brink has none. An Ehrlich–Schwoebel barrier is the descent's saddle less that of the terrace's hop. In an exchange the adatom takes the place of an atom of the edge, and pushes it out to the step's foot. Exchange on the terrace and along the foot isn't covered, though on some (100) faces it is the terrace's easier move.", "doubts": ["Some of these results are doubtful; see the notes after them."], "energies_eV": {"barrier for hopping on the terrace": {"RPBE": 0.186, "r²SCAN+rVV10": 0.251}, "barrier for hopping along the step's foot": {"RPBE": 0.207, "r²SCAN+rVV10": 0.243}, "barrier for descending by exchange": {"RPBE": 0.294, "r²SCAN+rVV10": 0.33}, "Ehrlich–Schwoebel barrier, by exchange": {"RPBE": 0.483, "r²SCAN+rVV10": 0.573}, "energy at the step's foot, from the terrace": {"RPBE": -0.48, "r²SCAN+rVV10": -0.445}, "adsorption energy at the step's foot": {"RPBE": -4.943, "r²SCAN+rVV10": -4.838}, "adsorption energy in the rearranged structure": {"RPBE": -5.059}}, "not_found": ["RPBE has no barrier for descending by a hop, as it didn't converge on a saddle at the top of the path."], "sites_and_saddles_in_RPBE": {"terrace site": {"nearest_neighbours_A": "2 Fe at 2.25, 1 Fe at 2.38", "distance_beyond_the_edge's_row_A": -3.66, "height_over_the_edge's_row_A": 1.66, "most_displaced_atom_of_the_slab": "Fe, by 0.10 Å", "adatom's_Bader_charge_e": 0.17, "adatom's_Hirshfeld_moment_muB_along_the_top_layer's": -1.52, "change_in_the_work_function_eV": -0.44, "atoms_around_the_adatom_A": "Mo 0.00 0.00 0.00; Fe 1.08 0.71 -1.84; Fe -0.61 -1.68 -1.38; Fe -1.45 0.69 -1.75; Fe 1.86 -1.57 -1.28; Fe 0.20 2.98 -2.10; Fe 0.21 -0.83 -3.56; Fe -3.04 -1.59 -1.28; Fe 3.50 0.68 -1.72; Fe 0.34 -3.87 -0.91"}, "saddle on the terrace": {"energy_over_the_terrace_site_eV": 0.186, "nearest_neighbours_A": "1 Fe at 2.17, 1 Fe at 2.18", "distance_beyond_the_edge's_row_A": -3.49, "height_over_the_edge's_row_A": 1.66, "most_displaced_atom_of_the_slab": "Fe, by 0.15 Å", "adatom's_Bader_charge_e": 0.17, "adatom's_Hirshfeld_moment_muB_along_the_top_layer's": -1.4, "change_in_the_work_function_eV": -0.42, "adatom's_rough_share_of_the_motion_along_the_path": 0.97, "atoms_around_the_adatom_A": "Mo 0.00 0.00 0.00; Fe -0.43 0.90 -1.92; Fe 0.54 -1.55 -1.43; Fe -1.93 -1.41 -1.30; Fe 2.03 0.82 -1.73; Fe -2.85 0.86 -1.77; Fe 2.96 -1.46 -1.32; Fe -1.21 -0.67 -3.60; Fe 1.28 -0.67 -3.59; Fe -1.06 -3.71 -0.99; Fe 1.26 3.14 -2.17; Fe -1.23 3.17 -2.15; Fe 1.43 -3.74 -0.94"}, "site at the brink": {"energy_over_the_terrace_site_eV": 0.375, "nearest_neighbours_A": "1 Fe at 2.23, 1 Fe at 2.28, 1 Fe at 2.33", "distance_beyond_the_edge's_row_A": -1.42, "height_over_the_edge's_row_A": 1.66, "most_displaced_atom_of_the_slab": "Fe, by 0.11 Å", "adatom's_Bader_charge_e": 0.15, "adatom's_Hirshfeld_moment_muB_along_the_top_layer's": -1.56, "change_in_the_work_function_eV": -0.38, "atoms_around_the_adatom_A": "Mo 0.00 0.00 0.00; Fe 1.14 0.61 -1.82; Fe -0.47 -1.73 -1.42; Fe -1.41 0.60 -1.76; Fe 1.97 -1.65 -1.32; Fe 0.24 2.86 -2.14; Fe -2.90 -1.70 -1.33; Fe 0.26 -0.94 -3.56; Fe 3.57 0.57 -1.70"}, "saddle of the descent by exchange": {"energy_over_the_terrace_site_eV": 0.669, "nearest_neighbours_A": "2 Fe at 2.27, 1 Fe at 2.34, 1 Fe at 2.64", "distance_beyond_the_edge's_row_A": -1.12, "height_over_the_edge's_row_A": 1.39, "most_displaced_atom_of_the_slab": "Fe, by 0.71 Å", "adatom's_Bader_charge_e": 0.13, "adatom's_Hirshfeld_moment_muB_along_the_top_layer's": -1.28, "change_in_the_work_function_eV": -0.38, "adatom's_rough_share_of_the_motion_along_the_path": 0.25, "atoms_around_the_adatom_A": "Mo 0.00 0.00 0.00; Fe -1.35 0.88 -1.60; Fe 1.20 1.04 -1.62; Fe -0.47 -2.06 -1.01; Fe 1.98 -1.30 -1.16; Fe 0.26 -0.61 -3.26; Fe -2.84 -1.32 -1.14; Fe 0.26 3.25 -1.96; Fe 3.61 0.92 -1.50; Fe -2.22 -0.59 -3.35; Fe -0.56 1.71 -3.76"}, "site at the step's foot": {"energy_over_the_terrace_site_eV": -0.48, "nearest_neighbours_A": "1 Fe at 2.27, 1 Fe at 2.36, 1 Fe at 2.53, 1 Fe at 2.56", "distance_beyond_the_edge's_row_A": 2.35, "height_over_the_edge's_row_A": -0.22, "most_displaced_atom_of_the_slab": "Fe, by 0.11 Å", "adatom's_Bader_charge_e": 0.15, "adatom's_Hirshfeld_moment_muB_along_the_top_layer's": -1.37, "change_in_the_work_function_eV": -0.14, "atoms_around_the_adatom_A": "Mo 0.00 0.00 0.00; Fe 0.65 0.85 -2.01; Fe -1.01 -1.49 -1.53; Fe 1.47 -1.46 -1.45; Fe -0.89 2.39 -0.21; Fe -1.86 0.81 -1.86; Fe 1.55 2.34 -0.24; Fe 3.09 0.81 -1.88; Fe -0.18 -0.69 -3.73; Fe -0.15 -3.73 -1.02; Fe -0.15 3.14 -2.40; Fe -3.45 -1.44 -1.42; Fe -3.35 2.36 -0.21"}, "saddle along the step's foot": {"energy_over_the_terrace_site_eV": -0.274, "nearest_neighbours_A": "1 Fe at 2.23, 1 Fe at 2.24, 1 Fe at 2.51", "distance_beyond_the_edge's_row_A": 2.35, "height_over_the_edge's_row_A": -0.24, "most_displaced_atom_of_the_slab": "Fe, by 0.14 Å", "adatom's_Bader_charge_e": 0.15, "adatom's_Hirshfeld_moment_muB_along_the_top_layer's": -1.27, "change_in_the_work_function_eV": -0.13, "adatom's_rough_share_of_the_motion_along_the_path": 0.94, "atoms_around_the_adatom_A": "Mo 0.00 0.00 0.00; Fe -0.39 0.87 -2.02; Fe 0.55 -1.52 -1.55; Fe 0.61 2.43 -0.19; Fe -1.92 -1.43 -1.41; Fe 2.08 0.81 -1.82; Fe -1.82 2.35 -0.18; Fe -2.83 0.82 -1.86; Fe 2.97 -1.47 -1.40; Fe 3.08 2.37 -0.18; Fe -1.16 -0.69 -3.71; Fe 1.34 -0.68 -3.70; Fe -1.11 -3.73 -1.02; Fe 1.37 -3.74 -1.01; Fe -1.13 3.16 -2.38; Fe 1.36 3.13 -2.38"}, "rearranged structure": {"energy_over_the_terrace_site_eV": -0.596, "nearest_neighbours_A": "1 Fe at 2.42, 1 Fe at 2.46, 2 Fe at 2.49, 1 Fe at 2.52, 1 Fe at 2.71, 1 Fe at 2.85, 1 Fe at 2.87, 1 Fe at 2.88", "distance_beyond_the_edge's_row_A": 0.02, "height_over_the_edge's_row_A": -0.04, "most_displaced_atom_of_the_slab": "Fe, by 2.51 Å, with its neighbours 1 Fe at 2.35, 1 Mo at 2.46, 1 Fe at 2.46, 3 Fe at 2.47, 1 Fe at 2.48, 1 Fe at 2.51 Å", "adatom's_Bader_charge_e": 0.18, "adatom's_Hirshfeld_moment_muB_along_the_top_layer's": -1.11, "change_in_the_work_function_eV": -0.04, "atoms_around_the_adatom_A": "Mo 0.00 0.00 0.00; Fe 0.75 0.81 -2.15; Fe -0.94 -1.49 -1.72; Fe -2.49 0.09 0.05; Fe 2.49 0.06 0.03; Fe -0.87 2.33 -0.37; Fe 1.54 -1.52 -1.64; Fe 1.60 2.34 -0.36; Fe -1.75 -2.24 0.36; Fe -1.74 0.82 -2.15; Fe -0.12 -3.75 -1.17; Fe 3.23 0.81 -2.12; Fe -0.09 -0.72 -3.91; Fe -0.08 3.11 -2.56; Fe -3.44 -1.52 -1.58; Fe -3.36 2.35 -0.35"}}, "clean_surface": {"work_function_eV": {"RPBE": 4.31, "r²SCAN+rVV10": 4.61}, "largest_Hirshfeld_moment_of_an_atom_muB": {"RPBE": 3.01, "r²SCAN+rVV10": 3.13}}, "free_atom": {"moment_muB": {"RPBE": 6.0, "r²SCAN+rVV10": 6.0}}, "notes_on_the_results": {"doubts": ["The search met a structure in which the atom has gone beneath the surface, or displaced or reacted with its atoms, and which is 0.12 eV lower in RPBE. So any barriers are those of a metastable adatom, and the barrier to that structure, which wasn't calculated, may be lower.", "In RPBE a path between sites leads down into a rearranged structure, on the corrected potential. It wasn't counted as a hop, so the atom may well sink or react before it hops, and no rates are given."]}, "run_times": ["r²SCAN+rVV10 relaxation of a bulk metal in the DFT code (1 atoms): 10 s on 8 vCPUs (AMD EPYC).", "r²SCAN+rVV10 relaxation of a clean slab (80 atoms): 50 s on one H100.", "RPBE relaxation of a bulk metal in the DFT code (1 atoms): 7 s on 8 vCPUs (AMD EPYC).", "RPBE relaxation of a clean slab, 2 runs (80 atoms): 13 to 34 s each on one H100.", "search for sites and paths on the learned potential PET-OMat-S v1.0.0 (81 atoms): 184 s on 8 vCPUs (Intel Xeon).", "RPBE single points that steer the search in the DFT code, 14 runs (81 atoms): 16 to 33 s each on one H100.", "search for sites and paths on the learned potential PET-OMat-S v1.0.0, corrected to the DFT points so far, 8 runs (81 atoms): 463 to 2,930 s each on 8 vCPUs (AMD EPYC, Intel Xeon).", "RPBE points that settle a minimum, and its search for lower states, in the DFT code, 8 runs (81 atoms): 39 to 124 s each on one H100.", "RPBE points that settle a saddle, and its search for lower states, in the DFT code, 18 runs (81 atoms): 41 to 233 s each on one H100.", "search for sites and paths on the learned potential PET-OMat-S v1.0.0, corrected to the DFT points so far, 4 runs (81 atoms): 558 to 1,299 s each on 16 vCPUs (AMD EPYC, Intel Xeon).", "RPBE single point of a clean slab, with the search for lower states, in the DFT code (80 atoms): 22 s on one H100.", "RPBE states of a free atom in the DFT code (1 atoms): 9 s on 8 vCPUs (AMD EPYC).", "RPBE single points for the adatom's vibrations in the DFT code, 4 runs (81 atoms): 35 to 58 s each on one H100.", "r²SCAN+rVV10 single point of a clean slab, with the search for lower states, in the DFT code (80 atoms): 30 s on one H100.", "r²SCAN+rVV10 states of a free atom in the DFT code (1 atoms): 32 s on 8 vCPUs (AMD EPYC).", "r²SCAN+rVV10 points that settle a minimum, and its search for lower states, in the DFT code, 3 runs (81 atoms): 62 to 126 s each on one H100.", "r²SCAN+rVV10 points that settle a saddle, and its search for lower states, in the DFT code, 4 runs (81 atoms): 72 to 112 s each on one H100."]}